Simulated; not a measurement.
{"formula": "HfTe3O8", "space_group": "Ia-3", "property": "lattice thermal conductivity", "of": {"temperature_K": 300}, "method": {"name": "harmonic phonons by finite displacements in r²SCAN", "program": "Our DFT code for the forces and phonopy 4.13 for the interpolation, with our own scripts for the force constants and sums", "known_error": "In our tests of r²SCAN, 11 of 136 crystals with a measured structure had an imaginary mode, and in 7 crystals whose lowest mode was at 20i to 73i cm⁻¹, VASP's lay within 9 cm⁻¹ of it."}, "notes": ["The values leave out spin–orbit coupling.", "The remaining notes are on the crystal's structure and ground state.", "The gap in r²SCAN is typically 20 to 30% too narrow, by our tests.", "With spin–orbit coupling a gap in r²SCAN is usually too narrow, so it needn't be nearer the real one than the gap without."], "caution": "Some of these results are doubtful; see the notes after them.", "structure": {"cell": {"a": 11.356}, "sites": [["Hf", "8a", 0, 0, 0], ["Te", "24d", 0.203, 0, 0.25], ["O", "16c", 0.1671, 0.1671, 0.1671], ["O", "48e", 0.0635, 0.139, 0.5989]], "relaxed_in": "r²SCAN", "starting_structure": "a measured one from the Crystallography Open Database"}, "values": {"conductivity_W_per_m_K": null}, "ground_state": {"method": "r²SCAN", "program": "our DFT code", "energy_above_hull_meV_per_atom": 0, "magnetic_order": "none"}, "notes_on_the_results": {"notes": ["No conductivity was calculated, since the Boltzmann equation needs every phonon to be real.", "There are imaginary modes at 2 of the 2 wavevectors that were calculated. The lowest calculated mode is 69i cm⁻¹ at H. It has 91% of its kinetic energy on Te. Te moves furthest. So the crystal would distort at 0 K, unless zero-point motion prevents it. Heat can make such a structure stable, which harmonic phonons can't show.", "The remaining notes are on the crystal's structure and ground state.", "The ground state's band edges weren't searched for again with spin–orbit coupling, so its gap with that may be too wide."]}, "run_times": {"this_property": ["Our DFT code, r²SCAN single point (48 atoms, 16 k-points): 32 s on 4 vCPUs (AMD EPYC).", "Our DFT code, r²SCAN single point, 21 runs: from 19 s (48 atoms, 16 k-points) to 58 s (96 atoms, 2×2×2 k-mesh) on 16 vCPUs (AMD EPYC), summing to 11 min.", "Our DFT code, r²SCAN DFPT permittivity and Born charges with their ground state (48 atoms, 3×3×3 k-mesh, further k-points of its own for the field's response): 44 s on 16 vCPUs (AMD EPYC).", "phonopy, phonon spectrum and thermal properties from given force constants (48 atoms): 6 s on 4 vCPUs (AMD EPYC).", "phonopy, phonon density of states from given force constants (48 atoms): 2 s on 4 vCPUs (AMD EPYC).", "Together these used 3.1 vCPU-hours."]}}